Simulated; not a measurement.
{"formula": "Cs3Tb2DyTe6", "space_group": "C2/m", "property": "refractive index and optical absorption", "method": {"name": "r²SCAN+rVV10 by independent particles, moved to HSE06's gap, without excitons, local fields, phonons or spin–orbit coupling", "program": "our DFT code", "known_error": "We have no test with 4f electrons held in the core, and in our tests on 54 other crystals with direct gaps over 1.2 eV, it missed the refractive index measured below the gap by 3% on average."}, "notes": ["If p, d or f levels of Te form a band edge, spin–orbit coupling mixes them, which can brighten a weak or forbidden transition, though not one that parity forbids. The 4f electrons of Tb and Dy are held in the core, so every transition from or to them is missing, and the real crystal can absorb light below these onsets.", "The onsets share the error of HSE06's gap. In our tests on six semiconductors with 4f electrons in the core, HSE06's gap was narrower than the measured one, mostly an edge of absorption, by 0.35 eV on average and by up to 0.6.", "Coordinates of k are in the reciprocal axes of the conventional cell.", "The remaining notes are on the crystal's structure and ground state.", "Tb and Dy are calculated as trivalent, with their 4f electrons held in the core, so those moments and levels are left out. Their PAW files are pslibrary's, regenerated with an added f projector that was set by agreement with VASP.", "The gap in r²SCAN+rVV10 is typically 20 to 30% too narrow, by our tests.", "With spin–orbit coupling a gap in r²SCAN+rVV10 is usually too narrow, so it needn't be nearer the real one than the gap without.", "The ground state's values with spin–orbit coupling are our DFT code's without it, plus the changes that VASP finds in r²SCAN, since our DFT code can't add it with our PAW files that hold 4f electrons in the core."], "caution": "Some of these results are doubtful; see the notes after them.", "values": {"refractive_index_at_long_wavelengths": 2.48, "electronic_permittivity": 6.13, "refractive_index_at_589_nm": 2.77, "refractive_index_at_589_nm_by_polarisation": {"perpendicular to the ab plane": 2.62, "along a": 2.83, "along b": 2.83}, "birefringence_at_long_wavelengths": 0.113, "birefringence_at_589_nm": 0.212, "abbe_number": null, "onset_of_direct_absorption_at_1_per_μm_eV": 2.79, "onset_above_band_gap_eV": 0.91, "onset_of_direct_absorption_at_10_per_μm_eV": 2.86, "direct_absorption_at_589_nm_per_μm": 0, "efficiency_of_an_ideal_solar_cell_0.5_μm_thick_by_direct_absorption_percent": 4.6}, "structure": {"cell": {"a": 7.796, "b": 13.503, "c": 9.231, "beta": 106.35}, "sites": [["Cs", "2a", 0, 0, 0], ["Cs", "4g", 0, 0.3329, 0], ["Tb", "4h", 0, 0.1666, 0.5], ["Dy", "2d", 0, 0.5, 0.5], ["Te", "4i", 0.2317, 0, 0.6919], ["Te", "8j", 0.23, 0.3339, 0.6917]], "relaxed_in": "r²SCAN+rVV10", "starting_structure": "a calculated one from the Alexandria database"}, "ground_state": {"method": "r²SCAN+rVV10", "program": "our DFT code", "energy_above_hull_meV_per_atom": 2, "magnetic_order_without_4f_moments": "none"}, "notes_on_the_results": {"notes": ["Every transition is moved up by 0.42 eV, which makes the least direct gap 2.52 eV, as in HSE06. The band gap in HSE06 is 1.88 eV, and without phonons nothing is absorbed between the two.", "The transition across r²SCAN+rVV10's least direct gap, at a point near k = (0.52, 0.29, −0.46), is forbidden or nearly so: its Kane energy 2|p|²/m is under 0.01 eV. The first transition at that point whose mean Kane energy is 1 eV or more lies 0.37 eV higher.", "The polarisations' onsets lie close together: their spread, from where one reaches 1 per μm to where all do, is 0.01 eV.", "Up to 10 eV, the mean ε₂, smoothed by 0.1 eV, has peaks of 10 at 3.2 eV, 8.9 at 5.3 eV and 8.2 at 6.2 eV.", "The mean index rises by 0.3664 from 656 to 486 nm, for an Abbe number of 4.8, which doesn't count, since the crystal absorbs at or near those wavelengths.", "Sunlight (AM1.5G) offers 17.6 mA/cm² above the band gap of 1.88 eV, of which a film 500 nm thick on a mirror, with no reflection at its front, absorbs 3.3 by direct transitions. With only the radiative loss of a perfect absorber with that gap, a film's efficiency would be 4.6%. With so indirect a gap a real film also absorbs with a phonon's help, as silicon does, and could be far more efficient.", "Spin–orbit coupling, which is left out, narrows the least direct gap by an estimated 0.14 eV, and may move the onsets by as much.", "The remaining notes are on the crystal's structure and ground state.", "The ground state's band edges weren't searched for again with spin–orbit coupling, so its gap with that may be too wide."]}, "run_times": {"this_property": ["Our DFT code, HSE06 single point with band energies (12 atoms, 3×3×3 k-mesh, bands at 6 k-points): 4.5 min on 16 vCPUs (Intel Xeon).", "Our DFT code, r²SCAN+rVV10 single point with independent-particle optics (12 atoms, 40 k-points, 20-point k-mesh for the optics, 172 bands, k·p interpolation between the k-points): 3.0 min on 4 vCPUs (Intel Xeon).", "Our DFT code, r²SCAN+rVV10 single point with independent-particle optics (12 atoms, 40 k-points, 1 k-point for the optics, 41 empty bands): 55 s on 4 vCPUs (Intel Xeon).", "Together these used 87 vCPU-minutes."]}}